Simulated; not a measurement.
{"material": "TiN(001) on N-ended MoN(11−20) (δ-MoN structure)", "family": "metal films on conducting carbides and nitrides", "design": {"metal": "TiN(001)", "substrate": "MoN(11-20):N"}, "interface": "TiN(001) on N-ended MoN(11−20) (δ-MoN structure)", "metal_structure": "rock salt", "model": "A clean film on a clean face, at 0 K. It is strained to a common cell with at least six of its atoms to a layer, and never to a smaller one or a multiple of that, even where the two lattices match, so it usually meets the face at many different sites. The work of adhesion is the work to part them, or twice the metal's surface energy if that is less. The contact angle follows from it by the Young–Dupré equation.", "method": "r²SCAN+rVV10 with PAW at 450 eV, in the DFT code. The learned potential PET-MAD searched for the face's reconstruction and the film's placing, and DFT relaxed the lowest that it found, with the ceramic's lower half held and the film's outer layers rigid. There is no dipole correction. The metal's surface energy is for the film's own strain, by r²SCAN+rVV10, with its own PAW datasets and a smooth cutoff centred on 510 eV. The crystal was strained in the plane as the film is, and its planes' spacing was relaxed. A slab of eight such planes, with one cell in the plane and so no room to reconstruct, was relaxed, and counted from that crystal. With no strain that method gives 1.77 J/m², against 1.78 at 450 eV in the DFT code. Each material's crystal, the ceramic's surface energy and an insulator's band edges were calculated once beforehand, and aren't among this design's timed runs. The crystals and edges are from the DFT code, and a surface energy whose method isn't given above is from the DFT code.", "check_against_measurements": {"summary": "The work of adhesion was compared with published wetting, mostly read at second hand (Samsonov 1980, Xiao 1996, Nicholas 1998, Frage 2002, and others). Nearly all is of liquid drops, whose works were divided by 0.78, the median ratio of the liquids' measured tensions to the calculated surface energies. Only six pairs on these crystals were scored, too few for a verdict. Changes between Ag, Cu, Co and Ni on TiN were 0.89 J/m² off, against 1.68 for predicting none. The one change of substrate was 2.7 J/m² off, against a single doubtful angle for Co on ZrN, so the least change is supported only for a change of metal. On TiN and TiC, Ag, Cu, Co and Sn came out 0.5 to 1.2 J/m² too high. Pairs that reacted in the laboratory or were disputed were left out, though some are allowed here, such as Co on TiC. The angle was not scored, and the height is unchecked. Those six are all on the rock salt structure. Two that were found later, Cu on Mo₂C and Ag on Ti₂SnC, were missed by 0.1 and 0.2 J/m². The second was calculated to wet fully, so its value is just twice silver's surface energy. The other structures are unchecked, as are films of Sb, Bi and compounds.", "properties": {"work of adhesion": {"bar": "missed, with an error in a change of 1.30 J/m² where at most 0.45 was allowed, on 4 independent changes where 8 were needed", "least_change_taken_as_resolved": "1.5 J/m²"}}}, "warnings": ["This face's ending names its highest atoms, or an ionic crystal's highest cation, which needn't make up its whole outer plane.", "The film is perfectly ordered, and none of its elements is let gather at a face. Its contact angle is only formal."], "caution": "Some of these results are doubtful; see the notes after them.", "work_of_adhesion_J_per_m2": 1.54, "work_to_part_J_per_m2": 1.54, "work_to_part_before_sides_relax_J_per_m2": 2.24, "work_to_part_by_PET_MAD_J_per_m2": 0.96, "given_back_as_sides_relax_J_per_m2": {"film": 0.54, "ceramic": 0.16}, "contact_angle_degrees": 86, "metal_surface_energy_J_per_m2": 1.44, "ceramic_surface_energy_mean_of_both_faces_J_per_m2": 2.89, "first_layer_above_highest_ceramic_atom_angstrom": 2.24, "first_layer_to_nearest_ceramic_atom": {"N–Mo": {"least_angstrom": 3.58, "mean_angstrom": 3.82, "film_atoms": 14, "film_atoms_near_the_least": 10, "near_means_within_angstrom": 0.35}, "N–N": {"least_angstrom": 2.8, "mean_angstrom": 3.01, "film_atoms": 14, "film_atoms_near_the_least": 10, "near_means_within_angstrom": 0.35}, "Ti–Mo": {"least_angstrom": 3.47, "mean_angstrom": 4.01, "film_atoms": 14, "film_atoms_near_the_least": 4, "near_means_within_angstrom": 0.35}, "Ti–N": {"least_angstrom": 1.9, "mean_angstrom": 3.07, "film_atoms": 14, "film_atoms_near_the_least": 4, "near_means_within_angstrom": 0.35}}, "in_the_top_angstrom_of_a_cell_of_the_bare_face": "2 N", "area_angstrom2": 111.6, "film_principal_strains": [-0.052, -0.0578], "angle_as_laid_between_film_shortest_in_plane_bond_and_face_shortest_repeat_degrees": 45.2, "k_mesh": [5, 2, 1], "crystals": ["MoN is indexed in P63mc, with a = 5.723 Å, c = 5.630 Å, as DFT relaxed it. It started from the Crystallography Open Database's entry 1532798, which PET-MAD relaxed first."], "structure_relaxed_by_PET_MAD": {"cell_angstrom": [[0.0, -5.63, 0.0], [19.827, 0.0, 0.0], [0.0, 0.0, 28.109]], "elements": ["Mo", "Mo", "Mo", "Mo", "N", "N", "N", "N", "N", "N", "N", "N", "Mo", "Mo", "Mo", "Mo", "Mo", "Mo", "N", "N", "N", "N", "N", "N", "Mo", "Mo", "Mo", "Mo", "N", "N", "Mo", "Mo", "Mo", "Mo", "Mo", "Mo", "N", "N", "N", "N", "N", "N", "N", "N", "Mo", "Mo", "Mo", "Mo", "N", "N", "N", "N", "N", "N", "Mo", "Mo", "Mo", "Mo", "Mo", "Mo", "Mo", "Mo", "N", "N", "Mo", "Mo", "Mo", "Mo", "N", "N", "N", "N", "N", "N", "N", "N", "Mo", "Mo", "Mo", "Mo", "N", "N", "N", "N", "Mo", "Mo", "N", "N", "Mo", "Mo", "Mo", "Mo", "Mo", "Mo", "N", "N", "Ti", "Ti", "Ti", "Ti", "Ti", "Ti", "Ti", "Ti", "Ti", "Ti", "Ti", "Ti", "Ti", "Ti", "N", "N", "N", "N", "N", "N", "N", "N", "N", "N", "N", "N", "N", "N", "Ti", "Ti", "Ti", "Ti", "Ti", "Ti", "Ti", "Ti", "Ti", "Ti", "Ti", "Ti", "Ti", "Ti", "N", "N", "N", "N", "N", "N", "N", "N", "N", "N", "N", "N", "N", "N", "Ti", "Ti", "Ti", "Ti", "Ti", "Ti", "Ti", "Ti", "Ti", "Ti", "Ti", "Ti", "Ti", "Ti", "N", "N", "N", "N", "N", "N", "N", "N", "N", "N", "N", "N", "N", "N", "Ti", "Ti", "Ti", "Ti", "Ti", "Ti", "Ti", "Ti", "Ti", "Ti", "Ti", "Ti", "Ti", "Ti", "N", "N", "N", "N", "N", "N", "N", "N", "N", "N", "N", "N", "N", "N"], "positions_angstrom": [[12.376, -2.898, 12.457], [2.39, -2.889, 12.453], [17.459, -0.081, 12.452], [7.469, -0.086, 12.454], [15.909, -1.357, 12.505], [5.945, -1.359, 12.484], [13.894, -4.181, 12.488], [3.93, -4.178, 12.508], [17.817, -4.243, 13.686], [7.36, -4.256, 13.734], [12.46, -1.441, 13.738], [2.02, -1.427, 13.689], [12.442, 0.024, 12.436], [2.458, 0.021, 12.426], [17.371, -2.798, 12.422], [7.392, -2.794, 12.431], [15.003, -2.794, 11.215], [5.058, -2.8, 11.196], [13.214, -1.497, 11.128], [3.275, -1.495, 11.151], [16.552, -4.312, 11.155], [6.614, -4.312, 11.13], [10.859, -4.239, 12.451], [0.902, -4.23, 12.428], [0.009, 0.031, 11.145], [9.921, 0.027, 11.203], [19.826, -2.798, 11.154], [9.914, -2.8, 11.209], [18.936, -1.426, 12.418], [8.98, -1.429, 12.441], [14.77, -5.618, 11.194], [4.826, -5.611, 11.214], [17.266, -2.806, 9.735], [7.344, -2.807, 9.735], [12.487, -5.621, 9.738], [2.565, -5.621, 9.736], [10.682, -1.374, 9.771], [0.776, -1.37, 9.747], [19.052, -4.178, 9.742], [9.148, -4.184, 9.768], [14.048, -4.174, 9.736], [4.125, -4.178, 9.733], [15.706, -1.362, 9.734], [5.783, -1.359, 9.736], [17.416, -5.621, 9.601], [7.503, -5.621, 9.601], [12.324, -2.806, 9.601], [2.41, -2.806, 9.601], [18.174, -1.539, 8.288], [8.261, -1.539, 8.288], [11.565, -4.354, 8.288], [1.652, -4.354, 8.288], [16.521, -4.176, 8.288], [6.608, -4.176, 8.288], [10.049, -2.806, 8.288], [0.136, -2.806, 8.288], [14.87, -0.02, 8.288], [4.957, -0.02, 8.288], [14.87, -2.835, 8.288], [4.957, -2.835, 8.288], [19.691, -5.621, 8.288], [9.777, -5.621, 8.288], [13.218, -1.361, 8.288], [3.305, -1.361, 8.288], [12.362, -2.816, 6.882], [2.448, -2.816, 6.882], [17.377, -0.001, 6.88], [7.464, -0.001, 6.88], [15.754, -1.372, 6.889], [5.84, -1.372, 6.889], [13.986, -4.188, 6.888], [4.072, -4.188, 6.888], [18.964, -4.133, 6.86], [9.051, -4.133, 6.86], [10.774, -1.318, 6.861], [0.861, -1.318, 6.861], [12.428, -5.617, 6.649], [2.514, -5.617, 6.649], [17.312, -2.8, 6.65], [7.398, -2.8, 6.65], [13.339, -1.473, 5.532], [3.426, -1.473, 5.532], [11.457, -4.289, 5.5], [1.543, -4.289, 5.5], [14.985, -2.859, 5.676], [5.072, -2.859, 5.676], [16.4, -4.289, 5.532], [6.487, -4.289, 5.532], [19.663, -0.094, 5.665], [9.75, -0.094, 5.665], [0.164, -2.909, 5.664], [10.077, -2.909, 5.664], [14.755, -0.044, 5.676], [4.842, -0.044, 5.676], [18.282, -1.473, 5.5], [8.369, -1.473, 5.5], [15.578, -7.077, 16.27], [12.732, -7.077, 15.627], [9.923, -7.078, 16.295], [7.084, -7.077, 16.276], [4.251, -7.077, 16.29], [1.466, -7.075, 15.51], [18.434, -7.076, 16.253], [15.592, -9.892, 16.288], [12.759, -9.892, 16.276], [9.919, -9.893, 16.296], [7.108, -9.892, 15.624], [4.264, -9.892, 16.27], [1.407, -9.891, 16.252], [18.375, -9.89, 15.505], [14.162, -8.471, 16.047], [11.344, -8.474, 16.104], [8.499, -8.495, 16.101], [5.681, -8.496, 16.046], [2.821, -8.468, 16.111], [0.008, -8.484, 15.999], [17.022, -8.497, 16.109], [14.162, -5.681, 16.045], [11.344, -5.679, 16.103], [8.498, -5.658, 16.105], [5.681, -5.657, 16.046], [2.821, -5.683, 16.11], [0.007, -5.668, 16.0], [17.022, -5.653, 16.109], [17.022, -8.494, 18.322], [14.162, -8.475, 18.336], [11.35, -8.475, 18.34], [8.49, -8.494, 18.341], [5.677, -8.494, 18.335], [2.816, -8.474, 18.322], [0.007, -8.483, 18.321], [17.023, -5.659, 18.32], [14.162, -5.679, 18.335], [11.349, -5.679, 18.341], [8.489, -5.66, 18.342], [5.678, -5.66, 18.334], [2.817, -5.679, 18.322], [0.006, -5.668, 18.322], [15.588, -7.077, 18.299], [12.758, -7.077, 18.336], [9.923, -7.077, 18.316], [7.085, -7.077, 18.306], [4.249, -7.077, 18.315], [1.413, -7.076, 18.341], [18.43, -7.077, 18.281], [15.593, -9.892, 18.313], [12.757, -9.892, 18.306], [9.918, -9.892, 18.317], [7.084, -9.892, 18.336], [4.254, -9.892, 18.299], [1.412, -9.892, 18.282], [18.428, -9.891, 18.344], [15.585, -7.076, 20.497], [12.752, -7.076, 20.497], [9.92, -7.076, 20.497], [7.088, -7.076, 20.497], [4.255, -7.076, 20.497], [1.423, -7.076, 20.497], [18.417, -7.076, 20.497], [15.585, -9.891, 20.497], [12.752, -9.891, 20.497], [9.92, -9.891, 20.497], [7.088, -9.891, 20.497], [4.255, -9.891, 20.497], [1.423, -9.891, 20.497], [18.417, -9.891, 20.497], [14.169, -8.484, 20.497], [11.336, -8.484, 20.497], [8.504, -8.484, 20.497], [5.672, -8.484, 20.497], [2.839, -8.484, 20.497], [0.007, -8.484, 20.497], [17.001, -8.484, 20.497], [14.169, -5.669, 20.497], [11.336, -5.669, 20.497], [8.504, -5.669, 20.497], [5.672, -5.669, 20.497], [2.839, -5.669, 20.497], [0.007, -5.669, 20.497], [17.001, -5.669, 20.497], [17.001, -8.484, 22.609], [14.169, -8.484, 22.609], [11.336, -8.484, 22.609], [8.504, -8.484, 22.609], [5.672, -8.484, 22.609], [2.839, -8.484, 22.609], [0.007, -8.484, 22.609], [17.001, -5.669, 22.609], [14.169, -5.669, 22.609], [11.336, -5.669, 22.609], [8.504, -5.669, 22.609], [5.672, -5.669, 22.609], [2.839, -5.669, 22.609], [0.007, -5.669, 22.609], [15.585, -7.076, 22.609], [12.752, -7.076, 22.609], [9.92, -7.076, 22.609], [7.088, -7.076, 22.609], [4.255, -7.076, 22.609], [1.423, -7.076, 22.609], [18.417, -7.076, 22.609], [15.585, -9.891, 22.609], [12.752, -9.891, 22.609], [9.92, -9.891, 22.609], [7.088, -9.891, 22.609], [4.255, -9.891, 22.609], [1.423, -9.891, 22.609], [18.417, -9.891, 22.609]]}, "structure_relaxed_by_DFT": {"cell_angstrom": [[0.0, -5.63, 0.0], [19.827, 0.0, 0.0], [0.0, 0.0, 28.109]], "elements": ["Mo", "Mo", "Mo", "Mo", "N", "N", "N", "N", "N", "N", "N", "N", "Mo", "Mo", "Mo", "Mo", "Mo", "Mo", "N", "N", "N", "N", "N", "N", "Mo", "Mo", "Mo", "Mo", "N", "N", "Mo", "Mo", "Mo", "Mo", "Mo", "Mo", "N", "N", "N", "N", "N", "N", "N", "N", "Mo", "Mo", "Mo", "Mo", "N", "N", "N", "N", "N", "N", "Mo", "Mo", "Mo", "Mo", "Mo", "Mo", "Mo", "Mo", "N", "N", "Mo", "Mo", "Mo", "Mo", "N", "N", "N", "N", "N", "N", "N", "N", "Mo", "Mo", "Mo", "Mo", "N", "N", "N", "N", "Mo", "Mo", "N", "N", "Mo", "Mo", "Mo", "Mo", "Mo", "Mo", "N", "N", "Ti", "Ti", "Ti", "Ti", "Ti", "Ti", "Ti", "Ti", "Ti", "Ti", "Ti", "Ti", "Ti", "Ti", "N", "N", "N", "N", "N", "N", "N", "N", "N", "N", "N", "N", "N", "N", "Ti", "Ti", "Ti", "Ti", "Ti", "Ti", "Ti", "Ti", "Ti", "Ti", "Ti", "Ti", "Ti", "Ti", "N", "N", "N", "N", "N", "N", "N", "N", "N", "N", "N", "N", "N", "N", "Ti", "Ti", "Ti", "Ti", "Ti", "Ti", "Ti", "Ti", "Ti", "Ti", "Ti", "Ti", "Ti", "Ti", "N", "N", "N", "N", "N", "N", "N", "N", "N", "N", "N", "N", "N", "N", "Ti", "Ti", "Ti", "Ti", "Ti", "Ti", "Ti", "Ti", "Ti", "Ti", "Ti", "Ti", "Ti", "Ti", "N", "N", "N", "N", "N", "N", "N", "N", "N", "N", "N", "N", "N", "N"], "positions_angstrom": [[12.34, -2.899, 12.444], [2.394, -2.895, 12.439], [17.434, -0.082, 12.439], [7.484, -0.084, 12.445], [15.891, -1.351, 12.536], [5.942, -1.336, 12.483], [13.883, -4.15, 12.482], [3.937, -4.166, 12.536], [17.705, -4.263, 13.699], [7.39, -4.269, 13.731], [12.438, -1.454, 13.731], [2.122, -1.446, 13.699], [12.477, 0.018, 12.462], [2.499, 0.022, 12.453], [17.328, -2.795, 12.454], [7.349, -2.796, 12.463], [15.015, -2.766, 11.197], [5.084, -2.77, 11.183], [13.206, -1.509, 11.13], [3.279, -1.508, 11.151], [16.548, -4.322, 11.151], [6.62, -4.323, 11.13], [10.886, -4.248, 12.46], [0.953, -4.246, 12.393], [0.029, 0.004, 11.135], [9.96, 0.012, 11.2], [19.798, -2.814, 11.137], [9.866, -2.8, 11.197], [18.875, -1.434, 12.391], [8.938, -1.432, 12.462], [14.742, -5.584, 11.183], [4.812, -5.581, 11.196], [17.249, -2.809, 9.764], [7.341, -2.809, 9.764], [12.486, -5.624, 9.763], [2.576, -5.623, 9.765], [10.685, -1.366, 9.758], [0.786, -1.369, 9.742], [19.04, -4.182, 9.74], [9.143, -4.183, 9.76], [14.053, -4.17, 9.736], [4.136, -4.169, 9.74], [15.691, -1.354, 9.74], [5.774, -1.355, 9.736], [17.416, -5.621, 9.601], [7.503, -5.621, 9.601], [12.324, -2.806, 9.601], [2.41, -2.806, 9.601], [18.174, -1.539, 8.288], [8.261, -1.539, 8.288], [11.565, -4.354, 8.288], [1.652, -4.354, 8.288], [16.521, -4.176, 8.288], [6.608, -4.176, 8.288], [10.049, -2.806, 8.288], [0.136, -2.806, 8.288], [14.87, -0.02, 8.288], [4.957, -0.02, 8.288], [14.87, -2.835, 8.288], [4.957, -2.835, 8.288], [19.691, -5.621, 8.288], [9.777, -5.621, 8.288], [13.218, -1.361, 8.288], [3.305, -1.361, 8.288], [12.362, -2.816, 6.882], [2.448, -2.816, 6.882], [17.377, -0.001, 6.88], [7.464, -0.001, 6.88], [15.754, -1.372, 6.889], [5.84, -1.372, 6.889], [13.986, -4.188, 6.888], [4.072, -4.188, 6.888], [18.964, -4.133, 6.86], [9.051, -4.133, 6.86], [10.774, -1.318, 6.861], [0.861, -1.318, 6.861], [12.428, -5.617, 6.649], [2.514, -5.617, 6.649], [17.312, -2.8, 6.65], [7.398, -2.8, 6.65], [13.339, -1.473, 5.532], [3.426, -1.473, 5.532], [11.457, -4.289, 5.5], [1.543, -4.289, 5.5], [14.985, -2.859, 5.676], [5.072, -2.859, 5.676], [16.4, -4.289, 5.532], [6.487, -4.289, 5.532], [19.663, -0.094, 5.665], [9.75, -0.094, 5.665], [0.164, -2.909, 5.664], [10.077, -2.909, 5.664], [14.755, -0.044, 5.676], [4.842, -0.044, 5.676], [18.282, -1.473, 5.5], [8.369, -1.473, 5.5], [15.568, -7.068, 16.099], [12.731, -7.069, 15.604], [9.932, -7.069, 16.131], [7.082, -7.068, 16.104], [4.233, -7.068, 16.114], [1.473, -7.069, 15.488], [18.424, -7.069, 16.1], [15.604, -9.883, 16.114], [12.755, -9.884, 16.104], [9.904, -9.884, 16.13], [7.105, -9.884, 15.605], [4.268, -9.882, 16.1], [1.412, -9.884, 16.099], [18.363, -9.884, 15.486], [14.161, -8.465, 15.972], [11.336, -8.471, 16.02], [8.5, -8.482, 16.017], [5.674, -8.486, 15.967], [2.822, -8.465, 16.027], [0.004, -8.478, 15.94], [17.014, -8.486, 16.021], [14.162, -5.672, 15.966], [11.336, -5.667, 16.018], [8.5, -5.656, 16.02], [5.675, -5.65, 15.973], [2.823, -5.671, 16.02], [0.005, -5.662, 15.942], [17.015, -5.651, 16.027], [17.02, -8.487, 18.158], [14.159, -8.465, 18.152], [11.349, -8.467, 18.172], [8.487, -8.486, 18.17], [5.678, -8.488, 18.151], [2.816, -8.466, 18.159], [0.005, -8.477, 18.095], [17.021, -5.652, 18.159], [14.159, -5.673, 18.15], [11.349, -5.671, 18.17], [8.487, -5.652, 18.172], [5.678, -5.65, 18.152], [2.816, -5.671, 18.158], [0.005, -5.662, 18.094], [15.598, -7.069, 18.182], [12.756, -7.069, 18.23], [9.909, -7.069, 18.197], [7.081, -7.069, 18.197], [4.258, -7.069, 18.191], [1.404, -7.069, 18.232], [18.419, -7.069, 18.186], [15.578, -9.884, 18.191], [12.755, -9.884, 18.197], [9.928, -9.884, 18.197], [7.081, -9.884, 18.229], [4.238, -9.884, 18.182], [1.417, -9.884, 18.185], [18.433, -9.884, 18.233], [15.583, -7.069, 20.385], [12.751, -7.069, 20.385], [9.918, -7.069, 20.385], [7.086, -7.069, 20.385], [4.254, -7.069, 20.385], [1.421, -7.069, 20.385], [18.416, -7.069, 20.385], [15.583, -9.884, 20.385], [12.751, -9.884, 20.385], [9.918, -9.884, 20.385], [7.086, -9.884, 20.385], [4.254, -9.884, 20.385], [1.421, -9.884, 20.385], [18.416, -9.884, 20.385], [14.167, -8.477, 20.385], [11.335, -8.477, 20.385], [8.502, -8.477, 20.385], [5.67, -8.477, 20.385], [2.838, -8.477, 20.385], [0.005, -8.477, 20.385], [16.999, -8.477, 20.385], [14.167, -5.662, 20.385], [11.335, -5.662, 20.385], [8.502, -5.662, 20.385], [5.67, -5.662, 20.385], [2.838, -5.662, 20.385], [0.005, -5.662, 20.385], [16.999, -5.662, 20.385], [16.999, -8.477, 22.498], [14.167, -8.477, 22.498], [11.335, -8.477, 22.498], [8.502, -8.477, 22.498], [5.67, -8.477, 22.498], [2.838, -8.477, 22.498], [0.005, -8.477, 22.498], [16.999, -5.662, 22.498], [14.167, -5.662, 22.498], [11.335, -5.662, 22.498], [8.502, -5.662, 22.498], [5.67, -5.662, 22.498], [2.838, -5.662, 22.498], [0.005, -5.662, 22.498], [15.583, -7.069, 22.498], [12.751, -7.069, 22.498], [9.918, -7.069, 22.498], [7.086, -7.069, 22.498], [4.254, -7.069, 22.498], [1.421, -7.069, 22.498], [18.416, -7.069, 22.498], [15.583, -9.884, 22.498], [12.751, -9.884, 22.498], [9.918, -9.884, 22.498], [7.086, -9.884, 22.498], [4.254, -9.884, 22.498], [1.421, -9.884, 22.498], [18.416, -9.884, 22.498]]}, "notes_on_the_results": {"warnings": ["The first layer has been pulled out of shape. For 1 of its 14 Ti, the nearest atom of the film's other layers is 2.75 Å away, against 2.11 Å as it was laid. Parting the film just behind that layer wasn't calculated.", "To fit the cell, the film's area is reduced by over 5%. The metal's surface energy is that strained film's. The comparison with measurements used unstrained ones, so it doesn't test this one.", "The work to part, the contact angle and any cap on the work of adhesion are the strained film's too. A thick film or a drop would shed the strain, and its values would need a less strained cell."]}, "run_times": ["search of a film's placings with PET-MAD (208 atoms): 197 s on 16 vCPUs (AMD EPYC).", "r²SCAN+rVV10 relaxation of a slab, 5 runs (96 to 208 atoms): 120 to 1,505 s each on 16 vCPUs (AMD EPYC, Intel Xeon).", "r²SCAN+rVV10 relaxation of a metal's crystal and slab, 2 runs (16 atoms): 45 to 81 s each on 16 vCPUs (AMD EPYC, Intel Xeon)."]}